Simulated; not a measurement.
{"formula": "VMn2Ru3", "space_group": "P4/mmm", "property": "Bader charges", "method": {"name": "r²SCAN, with Bader's analysis of the density", "program": "our DFT code", "known_error": "In our tests on over 100 crystals, our DFT code's and VASP's mean charges of an element differed by 0.01 e in the median, and by about 0.3 e at most, in perchlorates, where our DFT code's match a calculation with all the electrons."}, "notes": ["Sites are numbered by element in the order of the structure's list, and are given only where an element's atoms differ by 0.05 e or more.", "A Bader charge is not an oxidation state: in a salt it's usually smaller, and in an alloy it also counts how the atoms share the space.", "Our own script averages the atoms' charges, and gives any maximum of the density on a bond between two like atoms of a non-metal or metalloid to those atoms.", "Electrons between the atoms, as in an electride, count as an atom's unless the density has a maximum there.", "The remaining notes are on the crystal's structure and ground state.", "r²SCAN can give a metal moments that are too large, or that the real one lacks, and can choose the wrong order.", "r²SCAN's large moments on Mn made several metals' volumes over 5% too large in our tests."], "values": {"mean_charges_e": {"V": 1.18, "Mn": 0.69, "Ru": -0.85}, "charges_of_unlike_sites_e": {"Ru1": -0.73, "Ru2": -0.91}, "mean_basin_volumes_Å3": {"V": 9.0, "Mn": 10.3, "Ru": 17.1}}, "structure": {"cell": {"a": 3.006, "c": 8.969}, "sites": [["V", "1a", 0, 0, 0], ["Mn", "2g", 0, 0, 0.3359], ["Ru", "1d", 0.5, 0.5, 0.5], ["Ru", "2h", 0.5, 0.5, 0.159]], "relaxed_in": "r²SCAN", "starting_structure": "a calculated one from the Alexandria database"}, "ground_state": {"method": "r²SCAN", "program": "our DFT code", "energy_above_hull_meV_per_atom": 0, "magnetic_order": "antiferromagnetic"}, "run_times": {"this_property": ["Our DFT code, r²SCAN single point with Bader charges (12 atoms, 512 k-points, spin-polarised): 27 s on 16 vCPUs (AMD EPYC)."]}}